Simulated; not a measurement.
{"fragment": "SiH3SiHSiH3", "formula": "Si3H7", "covered_by": "(Cp)*, 7 in the cell, or 3.9 a nm²", "abbreviations": {"Cp": "cyclopentadienyl, C5H5"}, "face": "C54-TiSi₂(111)", "about": "Part of a network of reactions for the thermal atomic layer deposition of TiSi2 on itself. The slab was cut from the crystal at rev-vdW-DF2's lattice (a = 4.805, b = 8.267, c = 8.541 Å), and is 6.9 Å thick, with its lowest 42% of atoms held and Si outermost. In rev-vdW-DF2 it had the lowest surface energy of 26 endings of 9 low-index faces that aren't polar, each in its smallest cell, at chemical potentials midway between those of the film's equilibria with its two neighbouring solids. In rev-vdW-DF2's tests of this slab with Cl, CO and an adatom, a finer k-mesh than the energies' moved an energy of adsorption by up to 0.01 eV (1.1%), a wider cell (where the site was the same) by 0.006 eV (0.5%), and more held layers by 0.04 eV (3.5%), where the percentages are of those energies' mean size. The film is taken to be this form of the crystal, though it may grow in another, or be amorphous.", "method": "Plane-wave PAW DFT in our DFT code. rev-vdW-DF2 made the structures and vibrations, from starts that learned potentials proposed, and r²SCAN+rVV10, optB88-vdW and RPBE are single points on those structures. optB88-vdW is close kin to rev-vdW-DF2, so their agreement shows little. RPBE has no dispersion, so it binds large fragments too weakly, to the slab and to each other. A star marks what is adsorbed. Energies are electronic, with no zero-point energy unless they say so. PET-MAD ran with D3 dispersion. The slab is Ti32Si64, with its lowest 40 atoms held, in a cell of 1.82 nm² by 25 Å, with a dipole correction. Its k-mesh is 2×2 shifted for structures and 2×2 shifted for energies, which are extrapolated from a Gaussian smearing of 0.2 eV. Each energy had a search for lower electronic states. rev-vdW-DF2's also tested for a magnet, and the other methods have spin only where it found one. In a bond or a structure the slab's atoms are marked (s) and the layer's (l), and z is from the slab's highest atom under the layer alone. Atoms count as bonded within 1.22 times the sum of their covalent radii plus 0.1 Å, and hollows of different stacking aren't told apart. Wavenumbers are with the slab held still, so by the reduced mass the stretch of a bond to one of its atoms is too low, by up to about half where that atom is much the lighter. The layer is held still too, so the stretch of a heavy atom's bond to one of its light atoms can be several times too low. The layer's copies are spectators, and whatever the equation names is added to them. Every structure has that same count, which stay whole on the slab but are arranged anew, and its energy is taken against the layer alone, as its own search arranged it, which needn't be the lowest way. What is added can squeeze the spectators into the rest of a small cell, which can cost more than on a wide face at this coverage. Only a metal atom that is added, bare or in a complex, may bond to spectators, and not if one of its ligands is their like. Any other bond to one counts as another species, and so as another step. Whether such a layer would form, or last at a process's temperature, isn't tested here.", "the_layer_alone_in_rev-vdW-DF2": {"copies_by_their_bonds": {"C to 1 Si": 6, "C to 1 Si and 1 Ti; H to 1 Ti": 1}}, "known_errors": ["Against 9 binding energies of H, O and small molecules on Ru, Rh and Ir, derived from measurements, the mean absolute error was 0.33 eV (29% of the mean size) in rev-vdW-DF2, 0.49 (43%) in r²SCAN+rVV10, 0.33 (29%) in optB88-vdW and 0.29 (25%) in RPBE. In rev-vdW-DF2, all of them were too strong. RPBE's error is mostly that of NH₃ and two alkanes, which it binds too weakly or not at all. In rev-vdW-DF2, 7 differences between them of over 0.2 eV (0.61 on average) were 25% off, and 100% had the right sign. So rev-vdW-DF2 missed our pass mark (0.2 eV and 25%, with differences under 50% off and 85% right in sign). Trends between faces are barely tested. No measured case had a halogen, a precursor or a large ligand, or was on Mo or a compound.", "That check is of clean faces. Among spectators only two values were checked, water's binding among O on Ru and CO's barrier to burning among O on Rh (with 0.44 of a layer, against the measured 0.5), and the mean absolute error was 0.18 eV (20% of the mean size) in rev-vdW-DF2, 0.33 (37%) in r²SCAN+rVV10, 0.18 (21%) in optB88-vdW and 0.27 (30%) in RPBE. These are too few for a pass.", "A lower arrangement may exist. A fragment that is no step's reactant has seldom had such a start.", "Of 161 random states and tops on covered faces, a search twice as long from another seed found one lower by over 0.1 eV for 29 (18%), by 1.12 eV at most, and only a higher one for 25. It found one for 1 of the 2 that had none.", "In 14 random cases with no spin in the narrower cells, VASP's r²SCAN+rVV10 gave the saddles' heights over their two ends within 0.008 eV of this program's on average (1.0% of their mean size), and 0.04 eV at worst."], "search": "The learned potential PET-MAD relaxed 72 starts, and then 32 changes to the lowest. Some were set aside, as a spectator rose out of contact with the slab (25 starts); it bonded to a spectator (16 starts); one of the slab's atoms left its site (7 starts); it broke up (4 starts); two spectators came within bonding distance (3 starts). Another learned potential relaxed the lowest again. DFT relaxed 4 of the proposed structures.", "reaction": "3 SiH4(g) → SiH3SiHSiH3* + 2.5 H2(g)", "its_energy_eV": {"covered": {"rev-vdW-DF2": 0.69, "r²SCAN+rVV10": 0.84, "optB88-vdW": 0.98, "RPBE": 2.38, "range": "1.69 eV, 138% of their mean size (0.29 eV without RPBE)", "signs": "agree"}, "clean": {"rev-vdW-DF2": -0.74, "r²SCAN+rVV10": -0.67, "optB88-vdW": -0.7, "RPBE": 0.26}}, "rise_from_the_clean_face_eV": {"rev-vdW-DF2": 1.42, "r²SCAN+rVV10": 1.51, "optB88-vdW": 1.68, "RPBE": 2.13, "range": "0.71 eV, 42% of their mean size (0.26 eV without RPBE)", "signs": "agree"}, "in_rev-vdW-DF2": {"bonded": "Si to 2 Si and 1 Ti; H to 1 Ti (×3); Si to 2 Si and 3 Ti; Si to 1 Ti", "bonded_on_the_clean_face": "Si to 1 Si and 1 Ti", "bonds_to_the_slab_Å": {"Si1–Si(s)": [2.61, 2.82], "Si1–Ti(s)": [2.69], "H4–Ti(s)": [1.82], "Si5–Si(s)": [2.49, 2.85], "Si5–Ti(s)": [2.58, 2.88, 2.97], "H6–Ti(s)": [2.02], "Si7–Ti(s)": [2.76], "H8–Ti(s)": [1.94]}, "own_bonds_Å": {"Si1–H2": 1.51, "Si1–H3": 1.5, "Si1–H4": 1.72, "Si1–Si5": 2.43, "Si5–H6": 1.61, "Si5–Si7": 2.33, "Si7–H8": 1.6, "Si7–H9": 1.48, "Si7–H10": 1.49}, "bader_charge_e": -0.75, "bader_charges_e": {"Si1": 1.63, "Si5": 0.1, "Si7": 1.81}, "work_function_eV": {"the_layer_alone": 4.3, "with_it": 4.26}, "wavenumbers_cm-1": "104 131 147 171 179 198 221 355 426 439 456 482 502 521 628 645 693 705 855 888 914 941 1154 1460 1520 1540 2006 2065 2189 2217", "to_the_nearest_spectators_Å": ["H6–H(l) 2.22", "H10–C(l) 2.50", "H2–H(l) 2.61"], "structure_Å": "Si1 0.00 0.00 1.03; H2 0.10 1.00 2.16; H3 -0.16 -1.34 1.69; H4 -1.64 0.30 0.59; Si5 2.30 -0.23 0.28; H6 3.26 1.05 0.48; Si7 3.21 -1.88 1.66; H8 3.79 -3.15 0.87; H9 2.13 -2.31 2.58; H10 4.37 -1.37 2.43; Ti(s) -1.42 0.54 -1.20; Si(s) -0.52 -1.90 -0.99; Si(s) 0.75 2.05 -0.40; Ti(s) 1.43 -0.39 -2.14; Ti(s) 3.11 2.07 -1.25; Ti(s) 3.44 -2.67 -0.98; Si(s) 4.04 -0.26 -1.51; H(l) 5.16 1.22 1.61; C(l) 6.68 -1.07 3.34; H(l) 0.18 3.61 2.09"}, "notes": ["Some of the clean face's values are from a cell of another width."], "run_times": ["a search for a fragment's layers with the learned potential PET-MAD (216 atoms): 9,488 s on 16 vCPUs (AMD EPYC).", "anneals by molecular dynamics, and relaxations with a learned potential, and not DFT (166 atoms): 108 s on one shared H100.", "relaxations with a learned potential, and not DFT, 2 runs (166 to 176 atoms): 3 s each on one shared H100.", "rev-vdW-DF2 relaxation of a slab in our DFT code, 9 runs (166 to 176 atoms): 262 to 693 s each on 16 vCPUs (AMD EPYC, Intel Xeon).", "rev-vdW-DF2 single point on a slab in our DFT code, with a search for lower electronic states, 4 runs (166 to 176 atoms): 70 to 863 s each on 16 vCPUs (AMD EPYC, Intel Xeon).", "a search for a fragment's poses with the learned potential PET-MAD (106 atoms): 511 s on 16 vCPUs (AMD EPYC).", "a search for a fragment's poses among spectators with the learned potential PET-MAD (176 atoms): 2,185 s on 16 vCPUs (Intel Xeon).", "r²SCAN+rVV10 single point on a slab in our DFT code, with a search for lower electronic states, 2 runs (166 to 176 atoms): 135 to 147 s each on 16 vCPUs (AMD EPYC).", "optB88-vdW single point on a slab in our DFT code, with a search for lower electronic states, 2 runs (166 to 176 atoms): 44 to 113 s each on 16 vCPUs (AMD EPYC, Intel Xeon).", "RPBE single point on a slab in our DFT code, with a search for lower electronic states, 2 runs (166 to 176 atoms): 40 to 69 s each on 16 vCPUs (AMD EPYC, Intel Xeon).", "rev-vdW-DF2 force constants of an adsorbate by finite differences in our DFT code, 2 runs (176 atoms): 556 to 639 s each on 16 vCPUs (AMD EPYC)."]}